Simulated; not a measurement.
{"formula": "W2Cr3Fe", "space_group": "R-3m", "property": "magnetic ground state among collinear orders", "method": {"name": "r²SCAN", "program": "dft", "known_error": "On metals of V to Ni other than oxides and halides in our tests, it told rightly whether a magnet has a net moment or is an antiferromagnet in 82 of 96, made strong magnets' net moments 14% too large on average, and gave moments to 13 of 22 that have no magnetic order. Its competing phases and elements may have used any of our builds. Put on one zero, their energies agreed within 0.13 meV per atom in nine of ten, but about one magnetic run in fifty ended in another state."}, "notes": ["The moments are spins alone, and a site's is that within a sphere whose radius is about 0.4 of its atom's shortest bond.", "The values with spin–orbit coupling rest on a further run, with no atom moved and the spins started along c. All the others leave it out.", "Moments that are too large can reverse the polarisation's sign, as they do in iron.", "r²SCAN puts the magnetic metals Cr, Fe and Co too low in energy beside many of their compounds, so one that has been made can seem unstable, most of all where that element is among its competing phases.", "In our tests r²SCAN made most magnetic metals' net moments too large, a few by over half. A weak moment can be several times too large, and even a large one may not be real."], "caution": "Some of these results are doubtful; see the notes after them.", "structure": {"cell": {"a": 4.711, "c": 12.024}, "sites": [["W", "6c", 0, 0, 0.376], ["Cr", "9d", 0.5, 0, 0.5], ["Fe", "3a", 0, 0, 0]], "relaxed_in": "r²SCAN", "starting_structure": "a calculated one from the Alexandria database"}, "values": {"magnetic_order": "ferromagnetic", "kind_of_order_is_decided_in_this_method": true, "net_moment_μB_per_formula_unit": 3.22, "magnetisation_T": 0.49, "site_moments_μB": {"W": 0.08, "Cr": 0.21, "Fe": 2.4}, "spin_polarisation_at_fermi_level_percent": -38, "with_spin_orbit": {"sizes_of_spin_moments_μB": {"Cr": 0.24, "Fe": 2.38}, "net_spin_moment_μB_per_formula_unit": 3.26}, "without_it_on_the_same_k_points": {"sizes_of_spin_moments_μB": {"Cr": 0.24, "Fe": 2.4}, "net_spin_moment_μB_per_formula_unit": 3.32}, "list_of_orders": [{"order": "parallel spins", "energy_meV_per_magnetic_atom": 0}, {"order": "spins opposed in 2/3 of the Fe–Fe pairs at 4.71 Å and 1/3 at 4.84 Å", "energy_meV_per_magnetic_atom": 11.9}, {"order": "spins opposed in 2/3 of the Fe–Fe pairs at 4.71 Å and 2/3 at 4.84 Å", "energy_meV_per_magnetic_atom": 90}, {"order": "spins opposed in none of the Fe–Fe pairs at 4.71 Å and all at 4.84 Å", "energy_meV_per_magnetic_atom": 139}]}, "ground_state": {"method": "r²SCAN", "program": "dft", "energy_above_hull_meV_per_atom": 228}, "notes_on_the_results": {"notes": ["By their coarse meshes of k-points, the list's energies can be several meV off.", "The polarisation is averaged over about 0.1 eV, and is negative since it favours the minority spin.", "This is the lowest state found from 16 collinear starts. The list's distances and energies, per Fe, are from rougher runs with fewer k-points, on the structure relaxed from parallel spins. With the two compared states relaxed and with the full k-points, the best other state lies 10.8 meV per Fe higher. The list leaves out the state without moments, which lies at +385."]}}